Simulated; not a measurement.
{"formula": "LiTaO3", "space_group": "C2/m", "property": "electric field gradients and quadrupole couplings", "method": {"name": "r²SCAN", "program": "dft", "known_error": "In our tests on 74 crystals, 83 quadrupole couplings of various elements lay typically 10% from the measured ones, and within 25% four times in five, though small ones can be far off."}, "notes": ["The gradients are for atoms at rest. Vzz is the tensor's principal value of largest size. A coupling is the size of eQVzz/h, for the isotope's tabulated quadrupole moment Q (Stone, IAEA, INDC(NDS)-0833, 2021). A site's number counts its element's sites in the structure's order.", "Spin–orbit coupling is left out, which can move the gradients at and beside Ta. In our tests it moved some heavy elements' by next to nothing, and Bi's in Bi₂Se₃ by over half.", "The remaining notes are on the crystal's structure and ground state.", "In a wide-gap oxide of Ti, V, Nb, Ta, Mo or W, the gap in r²SCAN is typically 0 to 15% below the measured edge of absorption, by our tests."], "caution": "Some of these results are doubtful; see the notes after them.", "structure": {"cell": {"a": 9.32, "b": 8.351, "c": 6.159, "beta": 91.54}, "sites": [["Li", "4g", 0, 0.1858, 0], ["Li", "4i", 0.1849, 0, 0.6753], ["Ta", "4h", 0, 0.3051, 0.5], ["Ta", "4i", 0.2581, 0, 0.2266], ["O", "4i", 0.1547, 0, 0.9716], ["O", "4i", 0.3687, 0, 0.5572], ["O", "8j", 0.1, 0.3291, 0.7911], ["O", "8j", 0.1286, 0.1555, 0.3816]], "relaxed_in": "r²SCAN", "starting_structure": "a guess, made by putting other elements into another crystal's structure, and relaxing or resizing it with learned potentials"}, "values": {"sites": {"Li1": {"Vzz_1e21_V_per_m2": 0.24, "asymmetry": 0.15, "Vzz_axis": "at 77° to its shortest bond (to O)", "isotope": "7Li", "quadrupole_coupling_size_MHz": 0.229, "highest_NQR_line_MHz": 0.115}, "Li2": {"Vzz_1e21_V_per_m2": -0.23, "asymmetry": 0.74, "Vzz_axis": "at 17° to its shortest bond (to O)", "isotope": "7Li", "quadrupole_coupling_size_MHz": 0.224, "highest_NQR_line_MHz": 0.122}, "Ta1": {"Vzz_1e21_V_per_m2": 6.71, "asymmetry": 0.43, "isotope": "181Ta", "quadrupole_coupling_size_MHz": 514, "highest_NQR_line_MHz": 108}, "Ta2": {"Vzz_1e21_V_per_m2": 18.5, "asymmetry": 0.82, "isotope": "181Ta", "quadrupole_coupling_size_MHz": 1414, "highest_NQR_line_MHz": 281}, "O1": {"Vzz_1e21_V_per_m2": -1.99, "asymmetry": 0.13, "isotope": "17O", "quadrupole_coupling_size_MHz": 1.23, "highest_NQR_line_MHz": 0.368}, "O2": {"Vzz_1e21_V_per_m2": -1.02, "asymmetry": 0.12, "isotope": "17O", "quadrupole_coupling_size_MHz": 0.634, "highest_NQR_line_MHz": 0.19}, "O3": {"Vzz_1e21_V_per_m2": 0.98, "asymmetry": 0.74, "isotope": "17O", "quadrupole_coupling_size_MHz": 0.606, "highest_NQR_line_MHz": 0.167}, "O4": {"Vzz_1e21_V_per_m2": 2.45, "asymmetry": 0.84, "isotope": "17O", "quadrupole_coupling_size_MHz": 1.52, "highest_NQR_line_MHz": 0.412}}}, "ground_state": {"method": "r²SCAN", "program": "dft", "energy_above_hull_meV_per_atom": 62, "magnetic_order": "none"}, "notes_on_the_results": {"notes": ["Where the asymmetry is near 1, Vzz's sign and axis say little.", "The remaining notes are on the crystal's structure and ground state.", "The crystal lies 62 meV per atom above another structure of this formula, a measured one (COD 2101846) in space group R3c."]}, "run_times": {"this_property": ["r²SCAN single point with electric field gradients (20 atoms, 144 k-points): 5 s on 16 vCPUs (AMD EPYC)."]}}